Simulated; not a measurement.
{"formula": "TiPtZn", "space_group": "P-3m1", "property": "plasma frequency and Fermi velocity", "method": {"name": "r²SCAN", "program": "The DFT code and BoltzTraP2 26.3.1", "known_error": "In our tests on 28 metals, its plasma frequencies missed the measured ones by 13% in the median and were mostly too high, most of all in the magnets Fe and FeSn, at 1.7 and 2.6 times the measured."}, "notes": ["BoltzTraP2 interpolated the bands from 231 irreducible k-points. The sums over the Fermi surface are at 300 K, without spin–orbit coupling. The plasma frequency is Drude's, unscreened. All electrons are taken to have one mean free path λ, which isn't calculated. Correlations that make electrons heavier are left out."], "values": {"plasma_frequency_eV": 2.98, "rms_fermi_velocity_1e5_m_per_s": 4.16, "resistivity_times_mean_free_path_1e-16_ohm_m2": 24.2, "lowest_plasma_frequency_eV": 2.45, "highest_plasma_frequency_eV": 3.21, "resistivity_times_mean_free_path_along_best_axis_1e-16_ohm_m2": 21.4, "resistivity_times_mean_free_path_along_worst_axis_1e-16_ohm_m2": 32.8}, "structure": {"cell": {"a": 4.42, "c": 5.405}, "sites": [["Ti", "2d", "1/3", "2/3", 0.21], ["Pt", "2d", "1/3", "2/3", 0.7345], ["Zn", "1a", 0, 0, 0], ["Zn", "1b", 0, 0, 0.5]], "relaxed_in": "r²SCAN", "starting_structure": "a calculated one from the Open Quantum Materials Database"}, "ground_state": {"method": "r²SCAN", "program": "dft", "energy_above_hull_meV_per_atom": 10, "magnetic_order": "none"}, "notes_on_the_results": {"notes": ["The plasma frequency is 3.21 eV in the ab plane and 2.45 along c, with a root mean square of 2.98. On their own k-mesh, these sums have 0.30 states per eV and atom at the Fermi level.", "The resistivity times λ is 21.4 × 10⁻¹⁶ Ω m² in the ab plane and 32.8 along c, with a harmonic mean of 24.2.", "The remaining notes are on the crystal's structure and ground state.", "The crystal lies 10 meV per atom above another structure of this formula, one built by analogy with a form of TiNiZn, in space group Cmcm."]}, "run_times": {"this_property": ["r²SCAN single point with band energies, 3 runs (6 atoms, 486 k-points): from 9 s (bands at 231 k-points) to 27 s (bands at 320 k-points) on 4 vCPUs, summing to 53 s.", "BoltzTraP2, band interpolation and Boltzmann transport, 2 runs (6 atoms, 5 bands): 5 s (101 irreducible k-points) and 5 s (231 irreducible k-points) on 4 vCPUs (AMD EPYC).", "Together these used 4.2 vCPU-minutes."]}}